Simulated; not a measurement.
{"property": "XPS core-level shifts at a defect", "host": "α-quartz SiO₂", "formula": "SiO2", "space_group": "P3_221", "defect": "Sn on a site of Si next to an interstitial Li", "symbol": "Sn_Si–Li_i(+1)", "charge": 1, "series": ["Core-level shifts of Li in α-quartz SiO₂", "Core-level shifts of Sn in α-quartz SiO₂", "Core-level shifts of the host's atoms around a guest on a site of Si next to an interstitial Li in α-quartz SiO₂"], "method": "Every value is calculated by DFT, and not measured, in the plane-wave PAW program VASP 6.6.1. The cell has 144 sites, on a lattice from r²SCAN in our DFT code, with one mean-value k-point, a cutoff of 410 eV and the PAW files Li_GW, O, Si_GW and Sn_d. The start is the lowest state of this charge in an earlier search of many sites, shapes and spins, in r²SCAN and HSE06. Its relaxation is in the meta-GGA r²SCAN, as a closed shell. That state's bonds, charges and core levels are used to choose at most three atoms, within 5.5 Å of the defect. On that structure, r²SCAN, the screened hybrid HSE06 and the GGA PBEsol give each one's binding energy as the difference of two total energies (ΔSCF), without and with a whole core hole. Its electron leaves the cell, the valence electrons relax, and the atoms and the other core electrons are held. The hole has no spin, and there is no spin–orbit coupling. Such an energy holds a constant of the PAW file, so only its shift is given, from a reference in the same supercell. Our own code aligns each cell with the perfect one by its far atoms' core levels, and takes out the potential of a charged defect's images, as Kumagai and Oba's point charges (Phys. Rev. B 89, 195205) in the crystal's calculated static permittivity. Bader charges are from critic2, with the smooth valence density summed in the whole density's basins, so they can differ from all-electron ones. The warm-ups start from neutral atoms' density, which in a charged cell draws a harmless warning from VASP's mixer (BRMIX).", "definitions": "A positive shift is to a higher binding energy. It's that between two peaks of one sample, with one Fermi level, in the limit of few defects. A defect that moves the Fermi level also moves all the peaks together, which isn't counted. A charged defect's own potential is counted, with no screening by free carriers or by a nearby defect of the other sign. The initial-state part is from the Kohn–Sham core level in the ground state, and the screening part is the rest, which is negative where the electrons screen the hole better than at the reference. The final state is the one that an SCF with a closed shell reached, and there are no satellites, widths or intensities. Few atoms lie beside a dilute defect, so a shift doesn't show that its peak could be seen. A small v is a vacancy.", "lab_check": "This method missed its lab check, whose mark was a mean miss of 25%. On 36 shifts of a host's atom with one or two known bonds changed, r²SCAN's mean miss was 0.63 eV, or 56% of the measured shifts' mean size (59% in HSE06 and 52% in PBEsol). Of the 34 that were measured at 0.3 eV or more, it gave 33 the right sign and 1 almost no shift, but it gave the smaller shift of Si–H in silicon the wrong sign. All are lines of O, C, Si, Ge or As, so no metal's line was checked, and none was measured at a lone defect in a bulk crystal. They are of the same bond at a surface, at an interface or in a film, where its strain, screening and charge differ. Our shift was too large in 13 of the 14 where our defect was charged (mostly O–H), and too small in 15 of the 22 where it was neutral. On 6 shifts between two forms of a guest, mostly in heavily doped or implanted samples, r²SCAN's mean miss was 2.55 eV (89%), with every sign right. Most of that miss is from two shifts in SiO₂ between forms of opposite charge, which it made about 2.5 times too large.", "known_error": "In our tests in r²SCAN, a cell about twice as large moved 35 shifts at 16 charged defects by a mean 0.02 eV (1.5% of their mean size) and at most 0.08, and 12 shifts at 6 neutral ones by a mean 0.04 eV (6%) and at most 0.15, at a deep defect in silicon. A cutoff of 600 eV with harder PAW files for the light elements moved 20 shifts by a mean 0.01 eV (0.7%). Like atoms' core levels in the perfect cells differ by up to 0.04 eV, and mostly by under 0.01, so a shift of under 0.1 eV means little. Searching 61 defects again, with three times the random moves, found a lower state at 7 of their 183 stable charges (4%).", "lines": [{"line": "Li 1s", "atom": "Li1", "which": "the defect's own Li", "neighbours_in_r²SCAN": "4 O at 1.96 to 1.97 Å and 1 Si at 2.57 Å", "Bader_charge_in_r²SCAN_e": 0.86, "against": "the line of Li_i(+1) in the same crystal", "shift_eV": {"r²SCAN": -0.38, "HSE06": -0.38, "PBEsol": -0.37}, "agreement_between_methods": "The three methods agree on the sign. They span 0.01 eV, or 3% of their mean size.", "parts_in_r²SCAN_eV": {"initial_state": -0.33, "screening": -0.05}, "alignment_and_images_included_in_r²SCAN_eV": 0.07, "reference_sites_in_r²SCAN": [{"neighbours": "4 O at 1.95 to 1.98 Å and 2 Si at 2.55 to 2.60 Å", "Bader_charge_e": 0.87}]}, {"line": "Sn 3d", "atom": "Sn2", "which": "the defect's own Sn", "neighbours_in_r²SCAN": "4 O at 1.89 to 1.96 Å", "Bader_charge_in_r²SCAN_e": 2.52, "against": "the line of Sn_Si(0) in the same crystal", "shift_eV": {"r²SCAN": 1.22, "HSE06": 1.25, "PBEsol": 1.18}, "agreement_between_methods": "The three methods agree on the sign. They span 0.07 eV, or 6% of their mean size.", "parts_in_r²SCAN_eV": {"initial_state": 1.27, "screening": -0.05}, "alignment_and_images_included_in_r²SCAN_eV": 0.74, "reference_sites_in_r²SCAN": [{"neighbours": "4 O at 1.91 to 1.92 Å", "Bader_charge_e": 2.53}]}, {"line": "O 1s", "atom": "O5", "which": "the O whose bonds the defect changes most, or one of several such, which is on or near a site of its own, 2.0 Å from the nearest part of the defect", "neighbours_in_r²SCAN": "1 Si at 1.63 Å, 1 Li at 1.96 Å and 1 Sn at 1.96 Å", "Bader_charge_in_r²SCAN_e": -1.47, "against": "the line of O in the perfect crystal", "shift_eV": {"r²SCAN": 0.74, "HSE06": 0.79, "PBEsol": 0.74}, "agreement_between_methods": "The three methods agree on the sign. They span 0.05 eV, or 7% of their mean size.", "parts_in_r²SCAN_eV": {"initial_state": 1.34, "screening": -0.6}, "alignment_and_images_included_in_r²SCAN_eV": 0.82, "reference_sites_in_r²SCAN": [{"neighbours": "2 Si at 1.61 to 1.62 Å", "Bader_charge_e": -1.62}]}], "structure_in_r²SCAN": {"shape": "One Li lies between the sites, with 4 O at 1.96 to 1.97 Å and 1 Si at 2.57 Å. One Sn lies 0.33 Å from a 4-fold site of Si, with 4 O at 1.89 to 1.96 Å. Those two atoms are 2.83 Å apart.", "largest_force_eV_per_Å": 0.03, "triplet_above_the_closed_shell_at_this_structure_and_k_point_eV": 5.2, "nearest_and_most_shifted_atoms": {"columns": "atom, x, y and z (Å from the defect's middle), Bader charge (e), and initial-state shift (eV; Li 1s, O 1s, Si 2p and Sn 3d) from its own site in the perfect crystal, or for one of the defect's own atoms from its reference", "rows": ["Li1 1.416 0.006 -0.005 +0.86 -0.33", "Sn2 -1.415 -0.006 0.005 +2.52 +1.27", "O3 -2.503 -1.372 -0.721 -1.40 +1.07", "O4 -2.474 1.377 0.742 -1.41 +1.08", "O5 0.012 -0.639 1.197 -1.47 +1.34", "O6 -0.006 0.625 -1.205 -1.46 +1.32", "O7 2.929 -1.076 -0.627 -1.63 +1.41", "O8 2.926 1.085 0.643 -1.63 +1.43", "Si9 3.983 0.005 0.007 +3.22 +1.16", "Si10 0.402 2.057 -1.875 +3.22 +0.79", "Si11 0.408 -2.081 1.855 +3.22 +0.79", "O12 1.894 1.823 -2.430 -1.62 +0.80", "O13 1.902 -1.888 2.417 -1.62 +0.81", "Si14 -2.215 -2.446 -1.906 +3.22 +0.62", "Si15 2.851 -2.239 -1.793 +3.23 +0.97", "Si16 -2.185 2.473 1.906 +3.22 +0.62"]}, "references": {"Li_i(+1)": "One Li lies between the sites, with 4 O at 1.95 to 1.98 Å and 2 Si at 2.55 to 2.60 Å.", "Sn_Si(0)": "One Sn lies on a 4-fold site of Si, with 4 O at 1.91 to 1.92 Å."}, "primitive_cell_Å": ["4.9192 0.0000 0.0000", "-2.4596 4.2602 0.0000", "0.0000 0.0000 5.4160"], "supercell_matrix": [[-2, 1, 0], [-2, -3, 0], [2, 1, 2]], "nearest_image_Å": 13}, "run_times": ["r²SCAN relaxation in VASP, with core levels and a triplet's single point, 2 runs (145 atoms): 736 to 1,186 s each on 16 vCPUs (AMD EPYC, Intel Xeon).", "r²SCAN relaxation of the perfect cell in VASP, with core levels and Bader charges (144 atoms): 271 s on 16 vCPUs (Intel Xeon).", "r²SCAN relaxation in VASP, with core levels, a triplet's single point and Bader charges (144 atoms): 1,082 s on 16 vCPUs (AMD EPYC).", "r²SCAN single point in VASP, and its Bader charges in critic2, 4 runs (144 to 145 atoms): 191 to 225 s each on 16 vCPUs (AMD EPYC, Intel Xeon).", "r²SCAN single points without a core hole and with each, in VASP, from a semilocal warm-up, 4 runs (144 to 145 atoms): 248 to 604 s each on 16 vCPUs (AMD EPYC).", "HSE06 single point without a core hole, in VASP, from a semilocal warm-up, 4 runs (144 to 145 atoms): 608 to 840 s each on 16 vCPUs (AMD EPYC, Intel Xeon).", "HSE06 single point with a core hole, in VASP, from a semilocal warm-up, 6 runs (144 to 145 atoms): 600 to 1,070 s each on 16 vCPUs (AMD EPYC, Intel Xeon).", "PBEsol single points without a core hole and with each, in VASP, from a semilocal warm-up, 4 runs (144 to 145 atoms): 157 to 622 s each on 16 vCPUs (AMD EPYC).", "PBEsol single point without a core hole, in VASP, from a semilocal warm-up (144 atoms): 74 s on 16 vCPUs (Intel Xeon)."]}